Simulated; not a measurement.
{"series": "Selective deposition: Ru(EtCp)₂ [bis(ethylcyclopentadienyl)ruthenium], after SiMe₃(NMe₂) [(dimethylamino)trimethylsilane], on two surfaces. The first is bare Ru(0001), and the second is each member in turn", "what_changes": "the second surface", "about": "These values are gathered from the members' own records, and the series may have further members that aren't given here. A pair of members is compared in the methods that have both. The methods disagree on it if two put it in opposite orders, each by more than any stated margin, and it's otherwise too close to tell if one is within that margin. Signs are counted likewise. A percentage is null where the mean size is within the margin. Agreement between methods doesn't show that they're right.", "quantities": [{"quantity": "the inhibitor's binding energy on the first clean surface less that on the second, in eV, which is negative where the first binds it more strongly", "methods_and_checks": ["Plane-wave PAW DFT, on periodic slabs. Learned potentials quenched any glass and proposed the poses and paths, and r²SCAN+rVV10 refined the lowest, so it gives the structures, bond lengths and charges. The other functionals' energies are single points on those structures, with hybrids only where the slab has a gap. A lower pose or path may exist, and only a few sorts of first reaction were searched. This method's transition states missed our check against measurements: r²SCAN+rVV10 put 18 of 19, mostly of small molecules on silicon and metals, lower against the gas than experiments do, and was off by 0.38 eV on average (76% of their mean size, or 3.7 decades in a rate at 250 °C), and rev-vdW-DF2 by 0.30 eV (59%). A second check judged r²SCAN+rVV10's mean errors by pass marks that we fixed beforehand. Its measurements are mostly of small molecules, and its desorptions mostly of weakly bound ones, near 200 K. The 55 free-energy barriers to desorption from metals were 22% off, mostly too high, which passes, but is no better than guessing one value for all (rev-vdW-DF2 was 30% off, mostly too low, and misses). Without Au and Ag r²SCAN+rVV10's error is 32%, which would miss. The 31 on bare oxides and graphite were 18% off, which passes (rev-vdW-DF2 was 29% off, and misses). The 20 prefactors of desorption were 1.5 decades off, mostly too high, which only just passes, but is no better than guessing one value for all. The 16 free-energy barriers to a first reaction on metals were 26% off, mostly too low, which misses (rev-vdW-DF2 was 26% off, mostly too low, and misses). The 14 free-energy barriers to a layer's decomposition on metals were 51% off, mostly too high, which misses, and is no better than guessing one value for all (rev-vdW-DF2 was 50% off, and misses). The worst was four times too high, in a perfect layer that left its fragments no free site, and 3 more layers gave no value. The 10 chances that a precursor reacts at a collision were 4.2 decades off, too high in 8, which misses, and is no better than guessing one value for all (rev-vdW-DF2 was 4.0 decades off, too high in 8, and misses). About half of those references are our estimates from the dose that saturates a face, whereas the calculation is for its best site. The 12 chances that H₂ or CH₄ reacts at a collision with a metal were 1.6 decades off, too high in 12, which passes (rev-vdW-DF2 was 1.0 decades off, too high in 10, and passes). The 43 full layers' densities were 27% off, which misses. On metals the outcome was right for 42 of 43 molecules that react on heating, and 18 of 27 that leave whole, which misses. Another 5 of its slowest cases hadn't ended. No rate was checked for a precursor of Mo, Ru or Hf, on a native oxide, or for any precursor on a layer. These are calculated steps on ideal slabs, and no forecast of whether or where a film grows, even where the methods agree. A rule that we built on such steps called 22 of 50 published cases of selective deposition rightly (44%), where always saying “no selectivity” gets 25."], "members": [{"member": "4H-SiC(0001), with one H on each top Si atom", "r²SCAN+rVV10": -1.05, "rev-vdW-DF2": -0.69, "optB88-vdW": -0.57}, {"member": "4H-SiC(0001), with one OH on each top Si atom", "r²SCAN+rVV10": -0.82, "rev-vdW-DF2": -0.55, "optB88-vdW": -0.38}, {"member": "AlN(0001), with NH₂ on three in four of the top Al atoms and NH₃ on the rest", "r²SCAN+rVV10": -0.83, "rev-vdW-DF2": -0.55, "optB88-vdW": -0.39}, {"member": "GaN(0001), with OH on three in four of the top Ga atoms and H₂O on the rest", "r²SCAN+rVV10": -0.78, "rev-vdW-DF2": -0.53, "optB88-vdW": -0.37}, {"member": "aminated monoclinic HfO₂(001), with 3.8 bridging NH₂ and 3.8 bridging OH per nm²", "r²SCAN+rVV10": -0.73, "rev-vdW-DF2": -0.5, "optB88-vdW": -0.34}, {"member": "amorphous Al₂O₃ with 7.2 F per nm²", "r²SCAN+rVV10": 0.45, "rev-vdW-DF2": 0.66, "optB88-vdW": 0.88}, {"member": "amorphous Al₂O₃ with 7.2 OH per nm²", "r²SCAN+rVV10": -0.27, "rev-vdW-DF2": -0.06, "optB88-vdW": 0.12}, {"member": "amorphous HfO₂ with 6.7 F per nm²", "r²SCAN+rVV10": 0.1, "rev-vdW-DF2": 0.18, "optB88-vdW": 0.41}, {"member": "amorphous HfO₂ with 6.7 OH per nm²", "r²SCAN+rVV10": -0.28, "rev-vdW-DF2": -0.22, "optB88-vdW": 0.03}, {"member": "amorphous InGaZnO₄ with 6.9 OH per nm²", "r²SCAN+rVV10": -0.43, "rev-vdW-DF2": -0.22, "optB88-vdW": 0.01}, {"member": "amorphous SiO₂ with 4.1 OH per nm²", "r²SCAN+rVV10": -0.37, "rev-vdW-DF2": -0.04, "optB88-vdW": 0.14}, {"member": "amorphous Si₂N₂O with 1.7 NH₂, 3.4 OH and 3.4 NH per nm²", "r²SCAN+rVV10": -0.65, "rev-vdW-DF2": -0.38, "optB88-vdW": -0.21}, {"member": "amorphous Si₃N₄ with 4.3 F and 4.3 NH per nm²", "r²SCAN+rVV10": -0.69, "rev-vdW-DF2": -0.4, "optB88-vdW": -0.24}, {"member": "amorphous Si₃N₄ with 4.3 NH₂ and 4.3 NH per nm²", "r²SCAN+rVV10": -0.74, "rev-vdW-DF2": -0.47, "optB88-vdW": -0.3}, {"member": "amorphous Ta₂O₅ with 4.7 OH per nm²", "r²SCAN+rVV10": -0.11, "rev-vdW-DF2": -0.02, "optB88-vdW": 0.25}, {"member": "amorphous TiO₂ with 4.1 OH per nm²", "r²SCAN+rVV10": -0.23, "rev-vdW-DF2": -0.11, "optB88-vdW": 0.11}, {"member": "bare amorphous Al₂O₃", "r²SCAN+rVV10": 0.49, "rev-vdW-DF2": 0.66, "optB88-vdW": 0.81}, {"member": "bare amorphous HfO₂", "r²SCAN+rVV10": 0.35, "rev-vdW-DF2": 0.44, "optB88-vdW": 0.61}, {"member": "chlorinated monoclinic HfO₂(-111), with 2.3 terminal Cl and 6.9 bridging Cl per nm²", "r²SCAN+rVV10": -0.95, "rev-vdW-DF2": -0.64, "optB88-vdW": -0.5}, {"member": "dried amorphous SiO₂, with strained, exposed Si and 1.4 free OH per nm²", "r²SCAN+rVV10": 0.4, "rev-vdW-DF2": 0.61, "optB88-vdW": 0.79}, {"member": "hydroxylated hexagonal La₂O₃(0001), with 10.0 OH per nm²", "r²SCAN+rVV10": -0.66, "rev-vdW-DF2": -0.43, "optB88-vdW": -0.27}, {"member": "hydroxylated monoclinic HfO₂(-111), with 2.3 terminal OH and 2.3 bridging OH per nm²", "r²SCAN+rVV10": -0.2, "rev-vdW-DF2": -0.12, "optB88-vdW": 0.06}, {"member": "hydroxylated monoclinic ZrO₂(-111), with 4.5 bridging OH per nm²", "note": "Its binding on ZrO₂ has these doubts. The face has rearranged under the bound molecule, in that 1 of its Zr–O bonds parted. The binding includes that, and no barrier to it was searched for.", "r²SCAN+rVV10": -0.33, "rev-vdW-DF2": -0.19, "optB88-vdW": 0.01}, {"member": "hydroxylated rutile SnO₂(110), with 4.7 terminal OH and 4.7 bridging OH per nm²", "r²SCAN+rVV10": -0.67, "rev-vdW-DF2": -0.39, "optB88-vdW": -0.24}, {"member": "hydroxylated wurtzite ZnO(0001), with 5.6 bridging OH per nm²", "note": "Its binding on ZnO has these doubts. The face has rearranged under the bound molecule, in that 4 of its Zn–O bonds parted. The binding includes that, and no barrier to it was searched for.", "r²SCAN+rVV10": -0.45, "rev-vdW-DF2": -0.48, "optB88-vdW": -0.26}, {"member": "methylated amorphous SiO₂ (a model of SiOCH), with 2.8 Si–CH₃ and 1.4 OH per nm²", "r²SCAN+rVV10": -0.61, "rev-vdW-DF2": -0.31, "optB88-vdW": -0.17}, {"member": "α-cristobalite SiO₂(101) with 4.9 single silanols per nm²", "r²SCAN+rVV10": -0.44, "rev-vdW-DF2": -0.14, "optB88-vdW": 0.03}, {"member": "β-Si₃N₄(0001) with 6.0 Cl and 6.0 NH per nm²", "r²SCAN+rVV10": -1.04, "rev-vdW-DF2": -0.71, "optB88-vdW": -0.59}, {"member": "β-Si₃N₄(0001) with 6.0 OH and 6.0 NH per nm²", "r²SCAN+rVV10": -0.51, "rev-vdW-DF2": -0.19, "optB88-vdW": -0.06}, {"member": "β-Si₃N₄(0001) with 6.0 Si–H and 6.0 NH per nm²", "r²SCAN+rVV10": -0.89, "rev-vdW-DF2": -0.57, "optB88-vdW": -0.44}], "agreement": {"margin": 0.05, "all methods": {"on_each_member's_sign": {"agree": 21, "disagree": 5, "too_close_to_tell": 4}, "on_each_pair's_order": {"agree": 369, "disagree": 10, "too_close_to_tell": 56}}, "rev-vdW-DF2 against r²SCAN+rVV10": {"on_each_member's_sign": {"agree": 28, "disagree": 0, "too_close_to_tell": 2}, "on_each_pair's_order": {"agree": 372, "disagree": 10, "too_close_to_tell": 53}, "mean_difference": 0.219, "mean_absolute_difference_as_percent_of_the_mean_size": 40.2, "mean_absolute_difference_in_changes_between_members_as_percent_of_their_mean_size": 22.6}, "optB88-vdW against r²SCAN+rVV10": {"on_each_member's_sign": {"agree": 21, "disagree": 5, "too_close_to_tell": 4}, "on_each_pair's_order": {"agree": 381, "disagree": 5, "too_close_to_tell": 49}, "mean_difference": 0.396, "mean_absolute_difference_as_percent_of_the_mean_size": 71.9, "mean_absolute_difference_in_changes_between_members_as_percent_of_their_mean_size": 16.4}}}]}